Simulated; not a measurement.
{"formula": "C9H16N3O2P", "space_group": "P2_1", "property": "band gap under pressure", "method": {"name": "r²SCAN+rVV10, from cells of slightly less and more volume with the shape and atoms relaxed, at 0 K", "program": "dft", "known_error": "In our tests of r²SCAN on nine mostly stiff crystals without moments, the gap's dE/d ln V was on average 1.0 eV from the measured one and its dE/dP 7 meV per GPa, though a soft crystal's error per GPa can be many times that."}, "notes": ["Its molecules, chains or layers are only weakly bound to one another, so the modulus, and any slope per GPa, is rough.", "The remaining notes are on the crystal's structure and ground state.", "In a crystal of molecules, the gap in r²SCAN+rVV10 was typically 35 to 45% narrower than by G₀W₀ in our tests."], "structure": {"cell": {"a": 6.036, "b": 10.377, "c": 8.268, "beta": 99.9}, "sites": [["C", "2a", -0.0076, 0, 0.0954], ["C", "2a", 0.1368, 0.2013, 0.2213], ["C", "2a", 0.1363, 0.0338, 0.6275], ["C", "2a", 0.1581, 0.8411, 0.3809], ["C", "2a", 0.3256, 0.298, 0.2548], ["C", "2a", 0.3308, 0.8223, 0.0956], ["C", "2a", 0.3393, 0.0253, 0.5447], ["C", "2a", 0.3924, 0.0534, 0.1014], ["C", "2a", 0.468, 0.4219, 0.6583], ["H", "2a", -0.0153, 0.0564, 0.5393], ["H", "2a", 0.0203, 0.8608, 0.4461], ["H", "2a", 0.0538, 0.5002, 0.0392], ["H", "2a", 0.1528, 0.5334, 0.8551], ["H", "2a", 0.1078, 0.9426, 0.6872], ["H", "2a", 0.1644, 0.111, 0.7177], ["H", "2a", 0.22, 0.7443, 0.4171], ["H", "2a", 0.2674, 0.3806, 0.3168], ["H", "2a", 0.3083, 0.8243, 0.9617], ["H", "2a", 0.3725, 0.3307, 0.1395], ["H", "2a", 0.3523, 0.4995, 0.6132], ["H", "2a", 0.3744, 0.0491, 0.9672], ["H", "2a", 0.4118, 0.7315, 0.1393], ["H", "2a", 0.3896, 0.3278, 0.6279], ["H", "2a", 0.475, 0.2582, 0.3318], ["H", "2a", 0.483, 0.6264, 0.8531], ["P", "2a", 0.0488, 0.8291, 0.1566], ["O", "2a", 0.0482, 0.7241, 0.7394], ["O", "2a", 0.4997, 0.5996, 0.4168], ["N", "2a", 0.1759, 0.0901, 0.1445], ["N", "2a", 0.3395, 0.9335, 0.4282], ["N", "2a", 0.4746, 0.9291, 0.1647]], "relaxed_in": "r²SCAN+rVV10", "starting_structure": "a measured one from the Crystallography Open Database"}, "values": {"gap_slope_with_pressure_meV_per_GPa": -138, "gap_slope_with_log_volume_eV": 1.91, "least_direct_gap_slope_with_log_volume_eV": 1.45, "hydrostatic_bulk_modulus_GPa": 13.8}, "ground_state": {"method": "r²SCAN+rVV10", "program": "dft", "energy_above_hull_meV_per_atom": 236, "band_gap_eV": 4.16, "magnetic_order": "none"}, "notes_on_the_results": {"notes": ["With 2% less and more volume (steps of 0.02 in ln V), and the shape and atoms relaxed, the pressure changes by +0.30 and −0.25 GPa, which is a bulk modulus of 13.8 GPa. Each 1% of volume changes a by 0.35%, b by 0.20% and c by 0.46%, and the angles too.", "The r²SCAN+rVV10 gap changes by −39 meV when squeezed and by +37 meV when stretched, so dE/d ln V is 1.91 eV and dE/dP is −138.4 meV per GPa.", "The least direct gap changes by −30 meV when squeezed and by +28 meV when stretched, so its dE/d ln V is 1.45 eV and its dE/dP is −105.1 meV per GPa."]}, "run_times": {"this_property": ["r²SCAN+rVV10 relaxation in a fixed cell, 9 runs (62 atoms, 72 k-points): from 37 s (4 steps) to 2.2 min (9 steps) on 16 vCPUs (Intel Xeon), summing to 13 min.", "r²SCAN+rVV10 single point with band energies, 3 runs (62 atoms): from 23 s (24 k-points, bands at 30 k-points) to 45 s (20 k-points, bands at 74 k-points) on 16 vCPUs (Intel Xeon), summing to 1.7 min.", "Together these used 4.0 vCPU-hours."]}}